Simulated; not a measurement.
{"title": "On α-AlF₃(01-12) at its fivefold site, GaCl₃ hands one Cl to one Al atom, and leaves with one of the surface's halogen atoms", "sort": "barrier of a ligand exchange", "process": "A model of a step in thermal atomic layer etching. Materials and reagents are varied systematically, so this pair needn't be a known or workable etch.", "equation": "F* + GaCl₃ → Cl* + GaFCl₂", "notation": "A star marks what is bound to the surface. Each gas is the one written molecule, though some would condense or form dimers, as those of Al and Ga do strongly.", "surface": "α-AlF₃(01-12) at its fivefold site. The reacting atom is one of the top Al atoms, chosen for its low coordination. It starts with 5 F as neighbours, of which no F is terminal. Only paths that hand the ligand to that atom were searched.", "series": [{"series": "On fluorides and fluorinated surfaces, GaCl₃ hands one Cl to a metal atom, and leaves with one of the surface's halogen atoms", "what_changes": "the surface", "here": "α-AlF₃(01-12) at its fivefold site"}, {"series": "On surfaces of AlF₃, GaCl₃ hands one Cl to a metal atom, and leaves with one of the surface's halogen atoms", "what_changes": "the face or the site", "here": "α-AlF₃(01-12) at its fivefold site"}, {"series": "On the fivefold site of the (01-12) face of a trifluoride of corner-sharing octahedra, GaCl₃ hands one Cl to a metal atom, and leaves with one of the surface's halogen atoms", "what_changes": "the compound", "here": "AlF₃"}, {"series": "On α-AlF₃(01-12) at its fivefold site, a reagent hands one Cl to one Al atom, and leaves with one of the surface's halogen atoms", "what_changes": "the reagent", "here": "GaCl₃"}, {"series": "On α-AlF₃(01-12) at its fivefold site, MCl₃ hands one Cl to one Al atom, and leaves with one of the surface's halogen atoms", "what_changes": "the central atom M", "here": "Ga"}, {"series": "On α-AlF₃(01-12) at its fivefold site, GaL₃ hands one L to one Al atom, and leaves with one of the surface's halogen atoms", "what_changes": "the ligand L", "here": "Cl"}], "method": {"slab": "The slab was cut from the crystal, at r²SCAN+rVV10's lattice, as a stoichiometric and nonpolar one whose ending the learned potential PET-MAD chose. Both its sides were relaxed in r²SCAN+rVV10 before its lowest atoms were held. For this record DFT relaxed all but the 56 held atoms of the slab's 192 (Al₄₈F₁₄₄), in a periodic cell of 13.87 by 13.87 Å at 88° (1.92 nm²) that is 27.5 Å high.", "dft": "Plane-wave PAW DFT, with a cutoff of 570 eV (around which the plane waves fade out), the Γ point alone, Gaussian smearing of 0.02 eV and a dipole correction. Each gas is one molecule in a box, at the same cutoff. Structures were converged on r²SCAN+rVV10's own forces, to 0.03 eV/Å unless a doubt says otherwise, by our optimiser, in which a learned potential only chooses the next point. Each energy is then a single point with a search for lower electronic states, magnetic ones included. The values in HSE06-D3(BJ), rev-vdW-DF2, RPBE and ωB97M-V are such single points on r²SCAN+rVV10's structures, and not those methods' own minima or saddles. RPBE has no dispersion term, so can put a state that dispersion binds, as it does a large adsorbed molecule, far too high.", "search": "Paths were searched with the potential PET-MAD (PET-MAD-S 1.6, learned from r²SCAN without spin), with D3(BJ) added. From 48 choices of reacting atoms it relaxed 240 poses with the bonds half made, tried to climb from 48 of them to saddles, and drove the bonds from 30 other starts, and found 34 paths, repeats included. The choices were of these sorts: Ga goes to a terminal F that isn't bonded to that Al atom; Ga goes to a bridging F of the same Al atom; Ga goes to a bridging F that isn't bonded to that Al atom. 2 of the lowest paths were then tried in the DFT run that was kept. The record gives one that runs downhill from the gas if there is one, and otherwise the lowest, preferring those without side reactions. A lower path, or another reaction altogether, may exist. Any barrier between the gas and the path's start wasn't searched for in DFT. Where a path's products lie above its saddle, it was ranked mostly by their energy in the potential. The potential also searched for deeper bound states, from about 30 starts in which the ligand had already passed.", "zero_point_terms": "They are harmonic, from the vibrations of 12 atoms at and around the reacting bonds, with all the others held.", "warnings": "The optimiser's points go through the program's interface for dynamics, which can warn of a trajectory's energy whenever the search jumps to an unrelated structure. A real change of electronic state at a given structure shows against its single point, and is then listed as a doubt."}, "known_errors": ["This sort missed our check against the temperatures at which chlorosilanes begin to exchange Cl for F on fluoride powders, which tests only an order. Over 14 cases, the path's highest point over the free reagent in r²SCAN+rVV10 put 16 of 22 like pairs (73%) in the measured order, where the mark was 75% and chance gives 50%. No other reagent or sort of surface was tested. Si(CH₃)₄, which doesn't react, lay above SiCl₄ on 5 of the 5 fluorides that have both values, where the mark was 5 of 6. No single step's measured barrier was found.", "A search with twice the effort and another seed led DFT to a highest saddle or a product over 0.1 eV lower in 8 of 28 repeated cases (by up to 1.19 eV), and to another sort of outcome in 3. On bare oxides alone, it found a lower one in 4 of 7. A finer k-mesh changed 14 cases' energies by 0.003 eV on average (0.4% of their mean size), and by at most 0.01.", "Molecules and crystals passed our check of the changes between like cases, against measured or tabulated enthalpies, which include the vibrations that these energies lack. r²SCAN+rVV10's mean errors, with their shares of the enthalpies' mean size, were 0.17 eV (5%) for 19 sublimations of halides, 0.10 eV (9%) for 13 gaseous dimers and adducts, 0.31 eV (33%) for 9 gas reactions that each exchange two to four F for Cl (half of it from InF₃ alone) and 0.33 eV (35%) for 4 reactions that form gaseous acetylacetonates. In the first two groups its values mostly lie above the enthalpies. On r²SCAN+rVV10's structures the four shares were 4, 8, 50 and 52% in HSE06-D3(BJ); 11, 10, 39 and 46% in rev-vdW-DF2; 43, 42, 41 and 53% in RPBE; 4, 5, 35 and 24% in ωB97M-V.", "Energies are electronic ones, extrapolated to no smearing, with no zero-point, thermal or entropy terms and no spin–orbit coupling. They hold for this slab and coverage, and the slab's size wasn't varied for this case."], "doubts": ["Some of these results are doubtful; see the notes after them."], "reacting_bonds": {"site_and_mechanism": "Ga goes to a terminal F that isn't bonded to that Al atom", "bonds_to_form": ["Cl195–Al16", "Ga193–F178"], "bonds_to_break": ["Ga193–Cl195"]}, "outcome": "No saddle was found on this path. The atoms were dragged into the product's bonding, and fell out of it when they were let go. So as far as it was followed, this path needs only the rise to the products apart. The rest of the way to the gas wasn't calculated. A separate search found a deeper bound state, from which the rise is larger.", "values": [{"quantity": "rise with no saddle", "definition": "The energy of the products apart less that of the adsorbed complex. r²SCAN+rVV10 found no saddle on the way. The other methods didn't test for one.", "eV": {"r²SCAN+rVV10": 2.62, "HSE06-D3(BJ)": 2.38, "rev-vdW-DF2": 2.1, "RPBE": 0.87, "ωB97M-V": 2.48}, "agreement": "The slab's 4 methods with dispersion span 0.52 eV, or 20% of r²SCAN+rVV10's value.", "zero_point_term_to_add_eV": {"r²SCAN+rVV10": -0.06}}, {"quantity": "adsorption energy", "definition": "The energy of the adsorbed complex less that of the reactants apart. It's negative where the gas binds. That state is a chemically bound adduct, with Ga193–F183 formed. Only places near the reacting sites were searched.", "eV": {"r²SCAN+rVV10": -1.92, "HSE06-D3(BJ)": -1.71, "rev-vdW-DF2": -1.42, "RPBE": -0.12, "ωB97M-V": -1.8}, "agreement": "The slab's 4 methods with dispersion agree on the sign, and span 0.50 eV, or 26% of r²SCAN+rVV10's value. RPBE, without dispersion, has the same sign as r²SCAN+rVV10.", "zero_point_term_to_add_eV": {"r²SCAN+rVV10": 0.05}}, {"quantity": "reaction energy", "definition": "The energy of the products apart less that of the reactants apart. It's negative where the step releases energy. The surface after was relaxed from this path's end, and may not be in its lowest form.", "eV": {"r²SCAN+rVV10": 0.7, "HSE06-D3(BJ)": 0.68, "rev-vdW-DF2": 0.69, "RPBE": 0.75, "ωB97M-V": 0.68}, "agreement": "The slab's 4 methods with dispersion agree on the sign, and span 0.02 eV, or 3% of r²SCAN+rVV10's value. RPBE, without dispersion, has the same sign as r²SCAN+rVV10.", "zero_point_term_to_add_eV": {"r²SCAN+rVV10": -0.01}}, {"quantity": "energy of the deepest bound state that a separate search found", "definition": "From the reactants apart. The potential proposed it, and DFT relaxed it. The way into it wasn't calculated. In it the exchange isn't complete. It has the bonds Al18–Cl195 2.30, Al29–Cl194 2.36, Al47–F178 1.80, F178–Ga193 1.98, F184–Ga193 1.95, Ga193–Cl194 2.35, Ga193–Cl195 2.39 and Ga193–Cl196 2.10 Å.", "eV": {"r²SCAN+rVV10": -2.12, "HSE06-D3(BJ)": -1.88, "rev-vdW-DF2": -1.58, "RPBE": -0.28, "ωB97M-V": -1.99}, "agreement": "The slab's 4 methods with dispersion agree on the sign, and span 0.54 eV, or 25% of r²SCAN+rVV10's value. RPBE, without dispersion, has the same sign as r²SCAN+rVV10."}, {"quantity": "rise from that state", "definition": "The energy of the leaving gas and the surface after the step, less that state's. It matters only if the molecule reaches that state. The other values count from the path's own states.", "eV": {"r²SCAN+rVV10": 2.82, "HSE06-D3(BJ)": 2.56, "rev-vdW-DF2": 2.26, "RPBE": 1.03, "ωB97M-V": 2.67}, "agreement": "The slab's 4 methods with dispersion span 0.56 eV, or 20% of r²SCAN+rVV10's value."}], "notes": ["Once the gas had left, the ligand moved to another atom, from Al16 to Al18.", "DFT also converged a saddle of a proposed path, at -0.38 eV from the reactants apart, which isn't on the path that is given.", "The first search's path had its top at -0.35 eV from the reactants apart in r²SCAN+rVV10, and a saddle at which none of the step's bonds was clearly changing. So the search was repeated from another seed. This record gives the second path. The first's reaction energy is +0.70 eV."], "states": {"about": "All of these are r²SCAN+rVV10's, unless a key names another method. An atom's number is its place in the cell, and a bonded neighbour is any atom within about 1.3 times the sum of the covalent radii, which at a saddle can be a mere contact. Energies count from the surface before the step, with any arriving gas far away. A slab's gap and edges are those of the whole thin slab at its k-points, surface states and underside included, so they aren't the material's own. Where a molecule has no bound empty level, its LUMO is a state of its box. The dipole is the whole cell's, and is positive where its positive end is on top.", "in_order": [{"state": "the surface before the step", "is": "a minimum", "bonded_neighbours_Å": {"Al16": "F102 1.73, F103 1.75, F101 1.76, F100 1.76, F104 1.76", "F178": "Al18 1.66"}, "bader_charges_e": {"Al16": 2.66, "F178": -0.87}, "gap_eV": {"r²SCAN+rVV10": 6.76, "HSE06-D3(BJ)": 8.19}, "band_edges_from_the_vacuum_eV": {"r²SCAN+rVV10": {"highest_filled": -10.18, "lowest_empty": -3.42}, "HSE06-D3(BJ)": {"highest_filled": -11.36, "lowest_empty": -3.17}}, "dipole_e_Å": 0.0}, {"state": "the arriving gas", "is": "a molecule of GaCl₃", "lengths_Å": {"Ga193–Cl195": 2.1}, "bonded_neighbours_Å": {"Ga193": "Cl196 2.10, Cl195 2.10, Cl194 2.10", "Cl195": "Ga193 2.10"}, "bader_charges_e": {"Ga193": 1.61, "Cl195": -0.54}, "homo_lumo_gap_eV": {"r²SCAN+rVV10": 5.66, "HSE06-D3(BJ)": 6.6}}, {"state": "the adsorbed complex", "is": "a minimum off the path, the lowest that was found with the gas whole, which may lie at another site", "energy_eV": -1.92, "lengths_Å": {"Ga193–Cl195": 2.31, "Cl196–Al44": 2.33, "Cl195–Al16": 2.33}, "bonded_neighbours_Å": {"Al16": "F104 1.77, F101 1.78, F103 1.78, F102 1.80, F100 1.82, Cl195 2.33", "Al44": "F171 1.77, F172 1.78, F97 1.79, F173 1.80, F175 1.81, Cl196 2.33", "Ga193": "F183 2.03, F177 2.05, Cl194 2.11, Cl195 2.31, Cl196 2.31", "Cl195": "Ga193 2.31, Al16 2.33", "Cl196": "Ga193 2.31, Al44 2.33"}, "bader_charges_e": {"Al16": 2.64, "Al44": 2.64, "Ga193": 1.82, "Cl195": -0.64, "Cl196": -0.64, "sum over the atoms from the gas": 0.01}, "gap_eV": {"r²SCAN+rVV10": 4.82, "HSE06-D3(BJ)": 5.86}, "dipole_e_Å": 0.38, "other_bonds_since_the_reactants": "Al44–Cl196, F177–Ga193 and F183–Ga193 formed"}, {"state": "the path's start", "is": "a minimum", "energy_eV": -1.79, "lengths_Å": {"Cl195–Al16": 2.39, "Ga193–F178": 1.92, "Ga193–Cl195": 2.25}}, {"state": "the path's end", "is": "no minimum, but the point to which the atoms were dragged", "energy_eV": -1.15, "lengths_Å": {"Cl195–Al16": 2.26, "Ga193–F178": 1.87, "Ga193–Cl195": 2.85}}, {"state": "the surface after the step", "is": "a minimum", "lengths_Å": {"Cl195–Al16": 3.81}, "bonded_neighbours_Å": {"Al16": "F102 1.73, F103 1.75, F100 1.76, F101 1.76, F104 1.77", "Cl195": "Al18 2.14"}, "bader_charges_e": {"Al16": 2.66, "Cl195": -0.81}, "gap_eV": {"r²SCAN+rVV10": 5.26, "HSE06-D3(BJ)": 6.19}, "band_edges_from_the_vacuum_eV": {"r²SCAN+rVV10": {"highest_filled": -8.7, "lowest_empty": -3.43}, "HSE06-D3(BJ)": {"highest_filled": -9.37, "lowest_empty": -3.18}}, "dipole_e_Å": -0.01, "other_bonds_since_the_reactants": "Al18–Cl195 formed"}, {"state": "the leaving gas", "is": "a molecule of GaCl₂F", "lengths_Å": {"Ga193–F178": 1.73}, "bonded_neighbours_Å": {"F178": "Ga193 1.73", "Ga193": "F178 1.73, Cl196 2.09, Cl194 2.09"}, "bader_charges_e": {"F178": -0.7, "Ga193": 1.76}, "homo_lumo_gap_eV": {"r²SCAN+rVV10": 5.87, "HSE06-D3(BJ)": 6.82}}]}, "structures": {"about": "Positions in Å of the reacting groups and the atoms that hold them, with the vacuum along +z. The minima and saddles are r²SCAN+rVV10's. The slab is periodic in its plane, so two bonded atoms may be printed a cell apart.", "the path's start": "Al16 10.93 3.84 14.75; Al18 10.86 0.33 14.85; F100 12.68 4.06 14.44; F101 10.74 5.57 15.06; F102 10.58 4.10 12.99; F103 9.21 3.53 15.04; F104 11.17 2.06 14.48; F178 10.75 0.59 16.58; Ga193 10.29 1.79 18.01; Cl194 8.18 1.62 17.90; Cl195 11.28 3.58 17.10; Cl196 11.39 1.20 19.70", "the surface after the step": "Al16 10.92 3.87 14.53; Al18 10.82 0.40 14.91; F100 12.66 4.08 14.43; F101 10.80 5.52 15.13; F102 10.52 4.21 12.88; F103 9.29 3.56 15.09; F104 11.20 2.13 14.37; Cl195 10.44 0.97 16.94", "the deeper bound state": "Al16 10.88 3.89 14.56; Al18 10.82 0.35 14.87; Al29 10.71 -3.11 14.73; Al47 14.29 0.32 14.73; F100 12.62 4.07 14.36; F101 10.78 5.52 15.16; F102 10.48 4.13 12.90; F103 9.24 3.58 15.11; F104 11.14 2.13 14.73; F178 14.14 -0.14 16.46; F184 14.00 -2.63 16.43; Ga193 12.85 -1.35 17.35; Cl194 11.27 -3.05 17.03; Cl195 11.21 0.36 17.14; Cl196 13.44 -1.35 19.37"}, "notes_on_the_results": {"doubts": ["The path was followed only to where the leaving halogen is still bonded to the surface, so a saddle may follow, and the rise may be larger."]}, "run_times": ["search for a molecule's low forms with the learned potential OrbMol-v2, 2 runs (4 atoms): 10 to 20 s each on 8 vCPUs (AMD EPYC, Intel Xeon).", "search for the step's paths with the learned potential PET-MAD and D3(BJ), 2 runs (196 atoms): 4,824 to 5,003 s each on 16 vCPUs (AMD EPYC).", "r²SCAN+rVV10 relaxation, with the learned potential PET-MAD choosing the steps, 17 runs (192 to 196 atoms): 61 to 504 s each on 16 vCPUs (AMD EPYC, Intel Xeon).", "r²SCAN+rVV10 single point, with a search for lower electronic states, 22 runs (192 to 196 atoms): 75 to 235 s each on 16 vCPUs (AMD EPYC, AMD EPYC 9755, Intel Xeon).", "r²SCAN+rVV10 relaxation of a molecule in the DFT code, with the learned potential PET-MAD choosing the steps, 4 runs (4 atoms): 35 to 55 s each on 8 vCPUs (AMD EPYC, Intel Xeon).", "r²SCAN+rVV10 single point of a molecule in the DFT code, with a search for lower electronic states, 6 runs (4 atoms): 25 to 66 s each on 8 vCPUs (AMD EPYC, Intel Xeon).", "r²SCAN+rVV10 search for saddles and their ends in the DFT code, with the learned potential PET-MAD choosing the steps, 2 runs (196 atoms): 1,001 to 2,619 s each on 16 vCPUs (AMD EPYC, Intel Xeon).", "rev-vdW-DF2 single point of a molecule in the DFT code, with a search for lower electronic states, 5 runs (4 atoms): 16 to 35 s each on 8 vCPUs (AMD EPYC, Intel Xeon).", "RPBE single point of a molecule in the DFT code, with a search for lower electronic states, 5 runs (4 atoms): 12 to 33 s each on 8 vCPUs (AMD EPYC, Intel Xeon).", "HSE06-D3(BJ) single point of a molecule in the DFT code, with a search for lower electronic states, 5 runs (4 atoms): 27 to 70 s each on 8 vCPUs (AMD EPYC, Intel Xeon).", "ωB97M-V single point of a molecule in the DFT code, with a search for lower electronic states, 5 runs (4 atoms): 42 to 69 s each on 8 vCPUs (AMD EPYC, Intel Xeon).", "rev-vdW-DF2 single point, with a search for lower electronic states, 4 runs (192 to 196 atoms): 48 to 144 s each on 16 vCPUs (AMD EPYC).", "RPBE single point, with a search for lower electronic states, 4 runs (192 to 196 atoms): 39 to 130 s each on 16 vCPUs (AMD EPYC, Intel Xeon).", "HSE06-D3(BJ) single point, with a search for lower electronic states, 2 runs (192 to 196 atoms): 21 s each on one H100.", "ωB97M-V single point, with a search for lower electronic states, 3 runs (192 atoms): 36 to 45 s each on one H200.", "rev-vdW-DF2 single points on 4 structures in the DFT code, with a search for lower electronic states (196 atoms): 289 s on 16 vCPUs (AMD EPYC).", "RPBE single points on 4 structures in the DFT code, with a search for lower electronic states (196 atoms): 208 s on 16 vCPUs (AMD EPYC).", "HSE06-D3(BJ) single points on 4 structures in the DFT code, with a search for lower electronic states (196 atoms): 75 s on one H100.", "ωB97M-V single points on 4 structures in the DFT code, with a search for lower electronic states (196 atoms): 182 s on one H100.", "r²SCAN+rVV10 force constants by finite differences in the DFT code, 8 runs (192 to 196 atoms): 507 to 2,034 s each on 16 vCPUs (AMD EPYC, Intel Xeon).", "r²SCAN+rVV10 force constants by finite differences in the DFT code, 3 runs (4 atoms): 88 to 254 s each on 8 vCPUs (AMD EPYC, Intel Xeon).", "rev-vdW-DF2 single points on 2 structures in the DFT code, with a search for lower electronic states (196 atoms): 276 s on 16 vCPUs (AMD EPYC 9755).", "RPBE single points on 2 structures in the DFT code, with a search for lower electronic states (196 atoms): 235 s on 16 vCPUs (AMD EPYC 9755).", "HSE06-D3(BJ) single points on 2 structures in the DFT code, with a search for lower electronic states (196 atoms): 36 s on one H100.", "ωB97M-V single points on 2 structures in the DFT code, with a search for lower electronic states (196 atoms): 86 s on one H100.", "search for bound states with the learned potential PET-MAD and D3(BJ) (196 atoms): 299 s on 16 vCPUs (Intel Xeon).", "ωB97M-V single point, with a search for lower electronic states (196 atoms): 53 s on one H100.", "HSE06-D3(BJ) single point, with a search for lower electronic states, 2 runs (192 atoms): 16 to 17 s each on one H200.", "search for low forms with the learned potential PET-MAD and D3(BJ) (192 atoms): 3,221 s on 16 vCPUs (AMD EPYC).", "r²SCAN+rVV10 relaxation of a molecule in the DFT code, with the learned potential OrbMol-v2 choosing the steps, 2 runs (4 atoms): 14 to 19 s each on 16 vCPUs (AMD EPYC)."]}